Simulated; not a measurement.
{"formula": "Y4SnAsSe2", "space_group": "P2/m", "property": "electric field gradients and quadrupole couplings", "method": {"name": "r²SCAN+rVV10", "program": "dft", "known_error": "In our tests on 74 crystals, 83 quadrupole couplings of various elements lay typically 10% from the measured ones, and within 25% four times in five, though small ones can be far off."}, "notes": ["The gradients are for atoms at rest. Vzz is the tensor's principal value of largest size. A coupling is the size of eQVzz/h, for the isotope's tabulated quadrupole moment Q (Stone, IAEA, INDC(NDS)-0833, 2021). A site's number counts its element's sites in the structure's order.", "Spin–orbit coupling is left out, which can move the gradients at and beside Sn. In our tests it moved some heavy elements' by next to nothing, and Bi's in Bi₂Se₃ by over half."], "caution": "Some of these results are doubtful; see the notes after them.", "structure": {"cell": {"a": 7.206, "b": 4.16, "c": 7.237, "beta": 109.47}, "sites": [["Y", "2m", 0.2422, 0, 0.7415], ["Y", "2n", 0.2489, 0.5, 0.2563], ["Sn", "1a", 0, 0, 0], ["As", "1f", 0, 0.5, 0.5], ["Se", "1e", 0.5, 0.5, 0], ["Se", "1g", 0.5, 0, 0.5]], "relaxed_in": "r²SCAN+rVV10", "starting_structure": "a calculated one from the Alexandria database"}, "values": {"sites": {"Y1": {"Vzz_1e21_V_per_m2": -2.02, "asymmetry": 0.27}, "Y2": {"Vzz_1e21_V_per_m2": 2.18, "asymmetry": 0.42}, "Sn": {"Vzz_1e21_V_per_m2": null}, "As": {"Vzz_1e21_V_per_m2": 2.19, "asymmetry": 0.45, "Vzz_axis": "at 57° to its shortest bond (to Y)", "isotope": "75As", "quadrupole_coupling_size_MHz": 16.5, "highest_NQR_line_MHz": 8.51}, "Se1": {"Vzz_1e21_V_per_m2": -3.6, "asymmetry": 0.61}, "Se2": {"Vzz_1e21_V_per_m2": -3.12, "asymmetry": 0.2}}}, "ground_state": {"method": "r²SCAN+rVV10", "program": "dft", "energy_above_hull_meV_per_atom": 24, "magnetic_order": "none"}, "notes_on_the_results": {"notes": ["In 10²¹ V/m², Vzz comes out as −1.01 (asymmetry 0.39) at Sn. That isn't given as a value, since it changes much with the k-points.", "By Löwdin's projections, As's p orbital along the axis of Vzz holds 1.36 electrons, and the two across it 1.36 each on average. These counts move charge from anions to cations, so they compare only between sites with like neighbours, and to about 0.03 electron. In our tests an imbalance of under 0.2 electron followed the gradient poorly.", "At Y1, Y2, Se1 and Se2, a coarser mesh of k-points may change the gradient by up to a quarter, or by 0.04 × 10²¹ V/m² where it is small."]}, "run_times": {"this_property": ["r²SCAN+rVV10 single point with electric field gradients, 2 runs (8 atoms): 19 s (972 k-points) and 33 s (1,920 k-points) on 16 vCPUs (AMD EPYC).", "r²SCAN+rVV10 single point (8 atoms, 420 k-points): 15 s on 16 vCPUs (AMD EPYC).", "Together these used 18 vCPU-minutes."]}}